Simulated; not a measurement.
{"formula": "V12Zn3Si", "space_group": "Pmmm", "property": "altermagnetism and spin splitting", "method": {"name": "r²SCAN", "program": "dft", "known_error": "Its classing of a given order agreed with a second analysis for all 137 antiferromagnets in our tests, so it is as sure as the calculated order and structure."}, "notes": ["In the calculated order, spins are opposed in all of the V2–V2 pairs at 2.32 Å and in all of the V3–V3 pairs at 2.33 Å. An element's sites are numbered as they come in the structure. The real crystal's pattern can be another.", "The remaining notes are on the crystal's structure and ground state.", "r²SCAN can give a metal moments that are too large, or that the real one lacks, and can choose the wrong order."], "caution": "The crystal's structure or ground state is in some doubt; see the notes after the results.", "structure": {"cell": {"a": 4.744, "b": 4.759, "c": 9.483}, "sites": [["V", "2m", 0, 0.2492, 0], ["V", "2n", 0, 0.2567, 0.5], ["V", "2s", 0.5, 0, 0.1229], ["V", "2s", 0.5, 0, 0.3741], ["V", "4x", 0.2512, 0.5, 0.2562], ["Zn", "1f", 0.5, 0.5, 0], ["Zn", "2q", 0, 0, 0.2512], ["Si", "1h", 0.5, 0.5, 0.5]], "relaxed_in": "r²SCAN", "starting_structure": "a calculated one from the Alexandria database"}, "values": {"is_altermagnet": false, "largest_spin_moment_within_a_sphere_μB": 1.23, "best_other_order_less_best_altermagnet_meV_per_magnetic_atom": -12}, "ground_state": {"method": "r²SCAN", "program": "dft", "energy_above_hull_meV_per_atom": 36, "magnetic_order": "antiferromagnetic"}, "notes_on_the_results": {"notes": ["It isn't an altermagnet, since a translation takes one spin's atoms to the other's, which makes the two spins' bands the same at every k-point. Of the orders that were searched, the best altermagnet lies 12 meV per magnetic atom higher. That compares the best order of each sort on the structure and k-points of the search's rougher runs, and so leaves out what each gains by relaxing.", "The remaining notes are on the crystal's structure and ground state.", "In its magnetic order, a distortion shifts atoms by up to 0.02 Å, which is averaged out in the structure that is given."]}}